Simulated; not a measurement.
{"formula": "MgNiAl4", "space_group": "Cmcm", "property": "optical response and colour of a metal", "method": {"name": "r²SCAN", "program": "dft", "known_error": "In our tests on 21 metals, its reflectance near 633 nm missed the measured one by 4 percentage points in the median, but by 19 to 28 in copper, TiN and AuAl₂, and in an earlier test by 38 in VN."}, "notes": ["The spectrum is that of independent particles, without local fields or spin–orbit coupling. The free electrons' damping isn't calculated, but taken as 0.1 eV. The transitions between bands are smeared by 0.1 eV, and their lifetimes, which would smooth peaks and dips, are left out.", "A reflectance is a flat surface's at normal incidence, and the colour is that of its mirror reflection in daylight. They and ε are means over polarisations. The film is free-standing and has that mean ε, and the sunlight is AM1.5G. The sphere is far smaller than the wavelength, and a value for a range is a mean over photon energy.", "The lowest plasmon is taken as the first energy at which ε₁ rises through zero with an ε₂ under 2, or under 5 if that zero is sharp. The strongest peak of energy loss can lie far higher. Over 8 eV ε₁ often grazes zero, so the plasmon can be many eV wide, and another zero could have counted. Its energy hasn't been tested against measurement."], "structure": {"cell": {"a": 3.831, "b": 14.405, "c": 7.058}, "sites": [["Mg", "4c", 0, 0.3739, 0.25], ["Ni", "4c", 0, 0.7383, 0.25], ["Al", "4a", 0, 0, 0], ["Al", "4c", 0, 0.5745, 0.25], ["Al", "8f", 0, 0.1877, 0.0579]], "relaxed_in": "r²SCAN", "starting_structure": "a calculated one from the Alexandria database"}, "values": {"unscreened_plasma_energy_of_free_electrons_eV": 6.05, "least_unscreened_plasma_energy_over_polarisations_eV": 4.42, "polarisation_of_plasmon_and_onset": "along a", "lowest_plasmon_eV": 15.57, "interband_onset_eV": null, "reflectance_percent": {"450 nm": 71, "550 nm": 69, "633 nm": 69, "650 nm": 69}, "permittivity_at_633_nm": {"ε1": -13, "ε2": 30}, "interband_ε2": {"0.5 eV": 88, "0.75 eV": 73, "1 eV": 52, "1.25 eV": 38, "1.5 eV": 37, "2 eV": 30, "3 eV": 16, "5 eV": 4.5}, "plasmonic_quality_−ε1/ε2_at_633_nm": 0.43, "colour_CIELAB": {"L*": 87, "a*": 0, "b*": -1, "C*": 1}, "sunlight_absorbed_by_an_opaque_piece_percent": 27, "daylight_through_a_10_nm_film_percent": 14, "width_of_hyperbolic_range_eV": 0.0, "absorption_of_a_small_sphere_in_water_um2_per_um3": {"400 to 700 nm": 9.5, "700 to 1350 nm": 3.1}, "mean_interband_ε2_from_800_to_2500_nm": 55}, "ground_state": {"method": "r²SCAN", "program": "dft", "energy_above_hull_meV_per_atom": 29, "magnetic_order": "none"}, "notes_on_the_results": {"notes": ["The free electrons' plasma energy is 6.05 eV (7.1 along a, 4.4 along b and 6.3 along c). The plasmon is given for light polarised along a, where the crystal conducts best. With the transitions between bands, the lowest plasmon lies at 15.57 eV, where that polarisation's ε₁ rises through zero and ε₂, with the free electrons' part, is 0.25.", "For light polarised along a, the ε₂ of the transitions between bands is already over 1 at 0.3 eV, the lowest energy that is looked at, so no onset is given. A clear window, in which it stays under 1 just above the plasmon, is looked for only where the plasmon lies under 5 eV.", "At 633 nm, by axis, ε is −18 + 25i along a, −1.2 + 34i along b and −20 + 32i along c. Depending on the polarisation, it reflects 72% along a, 62% along b and 74% along c, a contrast of 11 points by the unrounded values.", "The absorption of a small sphere of it in water has no strong, clear peak between 0.5 and 5 eV, but rises to 77 μm² per μm³ by 5 eV. The sphere's plasmon needs ε₁ near −3.5 and a small ε₂.", "The remaining notes are on the crystal's structure and ground state.", "The crystal lies 29 meV per atom above another structure of this formula, one from Alexandria in space group Pmma."]}, "run_times": {"this_property": ["r²SCAN single point with independent-particle optics (12 atoms, 288 k-points, 144-point k-mesh for the optics, 111 bands, k·p interpolation between the k-points): 1.8 min on 4 vCPUs (AMD EPYC)."]}}